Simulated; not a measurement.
{"formula": "RbPb2PuO6", "space_group": "R3", "property": "band gap", "method": {"name": "HSE06, without phonons or spin–orbit coupling", "program": "dft", "known_error": "We have no test on such magnets, and in our tests on four magnetic dioxides of actinides HSE06 missed the measured gap by 0.3 eV on average."}, "notes": ["Whether the gap is direct is judged in the zone of the magnetic cell, which is twice as large as the crystal's primitive cell and folds its bands.", "Spin–orbit coupling, which is left out, splits a partly filled f shell, and may change this gap markedly.", "The remaining notes are on the crystal's structure and ground state.", "A partly filled 5f shell has several states in r²SCAN, and a calculation can end in one that is up to 0.1 eV per atom above the lowest, with another gap and another ranking of the magnetic orders.", "r²SCAN puts the filled 5f levels of plutonium too high and the empty ones too low, so the real gap may be much wider than r²SCAN's, as it was by 1.5 to 2 eV in our tests of three dioxides.", "r²SCAN can choose the wrong magnetic order, or give one to a crystal that really has none."], "caution": "The crystal's structure or ground state is in some doubt; see the notes after the results.", "structure": {"cell": {"a": 6.201, "c": 16.55}, "sites": [["Rb", "3a", 0, 0, 0], ["Pb", "3a", 0, 0, 0.2131], ["Pb", "3a", 0, 0, 0.7387], ["Pu", "3a", 0, 0, 0.5288], ["O", "9b", 0.0076, 0.2802, 0.4636], ["O", "9b", 0.0982, 0.704, 0.27]], "relaxed_in": "r²SCAN", "starting_structure": "a calculated one from the Alexandria database"}, "values": {"band_gap_eV": 2.31, "gap_type": "indirect", "least_direct_gap_eV": 2.46, "band_gap_with_spin_orbit_eV": null}, "ground_state": {"method": "r²SCAN", "program": "dft", "energy_above_hull_meV_per_atom": 123, "band_gap_eV": 1.57, "band_gap_with_spin_orbit_eV": 1.15, "magnetic_order": "antiferromagnetic"}, "notes_on_the_results": {"notes": ["HSE06 with spin–orbit coupling isn't set up here for magnets. The change that the coupling makes in r²SCAN would leave a gap of 1.89 eV, but what it does to this partly filled shell there needn't hold in HSE06.", "The remaining notes are on the crystal's structure and ground state.", "The ground state's moments on plutonium are the spins alone, without the orbital moments that spin–orbit coupling brings. The real moments on plutonium, and their order, may be quite different, or they may vanish."]}, "run_times": {"this_property": ["HSE06 single point with band energies, 2 runs (20 atoms, 24 k-points, bands at 4 k-points, spin-polarised): 17 to 25 min each on 16 vCPUs (Intel Xeon).", "PBEsol+U single point, 2 runs (20 atoms, 12 k-points, spin-polarised): 36 to 46 s each on 4 vCPUs (Intel Xeon).", "PBEsol+U search for the lowest filling of the orbitals (20 atoms, 12 k-points, spin-polarised, light settings): 45 s on 4 vCPUs (Intel Xeon).", "Together these used 11 vCPU-hours."]}}